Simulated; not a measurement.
{"formula": "ZnO", "space_group": "P6_3mc", "property": "a dopant's or impurity's charge states, levels and formation energy", "of": {"defect": "C on Zn's site"}, "series": ["Guests on Zn's site in ZnO (P6_3mc)", "C on Zn's site in different crystals"], "results": {"r²SCAN": {"method": {"name": "r²SCAN supercell at one k-point, searched from several starting structures in PBEsol, corrected for its size, and set against HSE06's band edges, with the energies of the states that are stable or nearly so from a larger supercell of 140 atoms", "program": "VASP 6.6.1 for the supercells and the alignment of the band edges, and our DFT code for the host's permittivities, gap in HSE06 and competing phases, with our own scripts for the search, the relaxations and the size correction", "known_error": "As it's run here, against 16 measured levels of s and p elements on a site (12 in Si or Ge), this method was 0.09 eV off on average, or 7% of the gap (34% at worst), where guessing mid-gap is 31% off. That passed our mark. It gave no value for 2 more. The tests of the method as it's run here weren't blind: the calculation, and our rules for which values count, were refined after results on those cases had been seen, though nothing was fitted to them. Formation energies were checked only for 8 interstitial 3d metals in Si, and were 0.43 eV (16%) from measured ones on average, and mostly too low.", "formation_energies": "They are VASP's, all lowered by 0.21 eV, which is our DFT code's difference from it on single points at a charge of +2, each with its own elements. That is because VASP's PAW files here are lighter."}, "values": {"host_band_gap_in_HSE06_eV": 2.54, "stable_charges": [2, 1, 0], "further_charges_may_be_stable": true, "transition_levels": [{"charges": "+2/+1", "rests_on": "a hydrogen-like model with r²SCAN's band mass", "above_valence_band_eV": 2.41, "below_conduction_band_eV": 0.13, "kind": "shallow donor"}, {"charges": "+1/0", "rests_on": "a hydrogen-like model with r²SCAN's band mass", "above_valence_band_eV": 2.51, "below_conduction_band_eV": 0.03, "kind": "shallow donor"}], "formation_energy_with_fermi_level_at_valence_band_top_eV": {"+2": -1.11, "+1": 1.3, "0": 3.81}, "formation_energy_with_fermi_level_in_mid_gap_eV": 1.43, "growth_for_these_energies": {"favours_the_defect": "most", "chemical_potentials_from_elements_at_0_K_eV": {"C": 0.0, "Zn": -0.99}, "in_equilibrium_with": ["elemental C", "solid ZnCO₃ from the Materials Project"]}}, "bader_charges": {"method": "Bader's partition of r²SCAN's density in our DFT code, on VASP's structures and spins, in units of e. They are usually much smaller than formal charges.", "by_the_cell's_charge": {"+2": {"guest": 2.27, "atom_that_it_replaces": 1.29, "nearest_neighbours": [{"element": "O", "count": 3, "mean_charge": -1.26, "in_the_perfect_crystal": -1.29}]}}}, "second_code": {"method": "Our DFT code repeated the stable states in r²SCAN as single points on VASP's structures and spins, with its own PAW files and its own energies of the elements. It then searched each for a lower electronic state, with the spin free and the atoms held. The structures, the band edges, any change in a larger supercell and any hydrogen-like estimate are taken from the first calculation, so those aren't checked.", "formation_energy_from_the_elements_in_mid_gap": {"VASP_eV": 2.64, "dft_eV": 2.42, "difference_as_percent": -8.0}, "search_by_charge": {"+2": "It found no state more than 0.05 eV lower."}}}, "HSE06": {"method": {"name": "HSE06 supercell at one k-point, with the atoms relaxed from where r²SCAN left them after a search in PBEsol, and corrected for its size, with r²SCAN's changes of energy in a larger supercell of 140 atoms", "program": "Our DFT code, after the semilocal runs in VASP 6.6.1, with our own scripts for the search, the relaxations and the size correction", "known_error": "As it's run here, against 18 measured levels of s and p elements on a site (13 in Si or Ge), this method was 0.08 eV off on average, or 9% of the gap (36% at worst), and mostly too high, where guessing mid-gap is 32% off. That passed our mark. The tests of the method as it's run here weren't blind: the calculation, and our rules for which values count, were refined after results on those cases had been seen, though nothing was fitted to them."}, "values": {"host_band_gap_eV": 2.54, "stable_charges": [2, 1, 0], "further_charges_may_be_stable": true, "transition_levels": [{"charges": "+2/+1", "rests_on": "a hydrogen-like model with r²SCAN's band mass", "above_valence_band_eV": 2.41, "below_conduction_band_eV": 0.13, "kind": "shallow donor"}, {"charges": "+1/0", "rests_on": "a hydrogen-like model with r²SCAN's band mass", "above_valence_band_eV": 2.51, "below_conduction_band_eV": 0.03, "kind": "shallow donor"}]}}, "DD-RSH-CAM": {"method": {"name": "DD-RSH-CAM supercell at one k-point, with the atoms relaxed from where r²SCAN left them after a search in PBEsol, and corrected for its size, with r²SCAN's changes of energy in a larger supercell of 140 atoms", "program": "Our DFT code, after the semilocal runs in VASP 6.6.1, with our own scripts for the search, the relaxations and the size correction", "known_error": "As it's run here, against 16 measured levels of s and p elements on a site (13 in Si or Ge), this method was 0.10 eV off on average, or 10% of the gap (42% at worst), and mostly too high, where guessing mid-gap is 31% off. That passed our mark. It gave no value for 2 more. The tests of the method as it's run here weren't blind: the calculation, and our rules for which values count, were refined after results on those cases had been seen, though nothing was fitted to them."}, "values": {"host_band_gap_eV": 3.94, "stable_charges": [2, 1, 0], "further_charges_may_be_stable": true, "transition_levels": [{"charges": "+2/+1", "rests_on": "a hydrogen-like model with r²SCAN's band mass", "above_valence_band_eV": 3.81, "below_conduction_band_eV": 0.13, "kind": "shallow donor"}, {"charges": "+1/0", "rests_on": "a hydrogen-like model with r²SCAN's band mass", "above_valence_band_eV": 3.91, "below_conduction_band_eV": 0.03, "kind": "shallow donor"}]}}}, "agreement": "The functionals r²SCAN, HSE06 and DD-RSH-CAM agree that this defect can turn positive (a donor level), and that it is stable at a charge of +2, +1 and 0. A level counts here however deep it is, and needn't dope the crystal. Further charges may be stable in each. Of the levels that can be compared, (+2/+1) differs most: r²SCAN, HSE06 and DD-RSH-CAM make it shallow by the same hydrogen-like model, and differ by 2% of the gap. These results aren't independent: the hybrids start from r²SCAN's structures and spins, or from each other's, and try no other charge, and r²SCAN takes HSE06's band edges.", "formation_energy_from_the_elements_in_mid_gap": {"about": "The guest comes from its element at 0 K, and any atom that it replaces returns to its own, so no compound limits their chemical potentials. The Fermi level is in the middle of HSE06's gap, and each method has its own lowest charge there. The elements have r²SCAN's structures and magnetic orders in each method, but for weak moments and moves worth under 0.05 eV, and any change that r²SCAN found in a larger supercell is added in each. Unless it's noted otherwise, the r²SCAN and rev-vdW-DF2 values are VASP's, shifted by our DFT code's difference from it on single points in r²SCAN. The HSE06 value comes from the same code and supercells as its levels, with no dispersion forces. The rev-vdW-DF2 value comes from single points in VASP on r²SCAN's structures and spins, at each charge within 0.5 eV of the lowest in r²SCAN. HSE06's and rev-vdW-DF2's formation energies haven't been checked against measurements. The shift of VASP's values is 0.21 eV downwards.", "r²SCAN": {"program": "VASP, shifted towards our DFT code", "charge": 2, "energy_eV": 2.42}, "HSE06": {"program": "our DFT code", "charge": 2, "energy_eV": 2.02, "by_charge_with_fermi_level_at_valence_band_top_eV": {"+2": -0.53}}, "rev-vdW-DF2": {"program": "VASP, shifted towards our DFT code", "charge": 2, "energy_eV": 1.95}, "agreement": {"on_the_sign": "they agree", "spread_eV": 0.47, "spread_as_percent_of_the_mean_size": 22}}, "explaining_quantities": {"about": "These are for the first supercell, and the charges that came out stable, except those whose energy is only an estimate. Each functional relaxes from the last one's structure, and stops once it's predicted to gain under 8 meV more (16 in r²SCAN, after its first step), so distances may be a few hundredths of an Å off its own minimum, or still the last one's. One k-point can split bonds that should be equal, by as much as 6% for a soft centre in a narrow gap, and so a splitting of that size doesn't show a real distortion. A guest's move off its site may be false too. Orbitals are Kohn–Sham ones at the supercell's one k-point, which misses the band edges, and count from that functional's own valence-band top with no correction for the cell's charge, so they aren't transition levels. The nearest atoms needn't all be bonded.", "host_band_edges_on_r²SCAN's_structure_with_the_mean_potentials_aligned": {"r²SCAN": {"valence_band_top_eV": 0.0, "conduction_band_bottom_eV": 1.23}, "HSE06": {"valence_band_top_eV": -0.91, "conduction_band_bottom_eV": 1.63}}, "host_static_permittivity_in_r²SCAN_principal_values": [8.8, 8.8, 9.7], "r²SCAN": {"moments_and_shares": "within VASP's atomic spheres", "nearest_atoms_of_the_replaced_atom_Å": {"O": [1.97, 1.97, 1.97, 1.98]}, "by_charge": {"+2": {"nearest_atoms_Å": {"O": [1.31, 1.31, 1.32, 2.6]}, "guest_off_its_site_Å": 0.59, "largest_move_of_a_host_atom_Å": 0.58, "the_cell's_moment_μB": 0, "highest_filled_orbital": {"eV": -0.13, "percent_on_the_guest": 0}, "lowest_empty_orbital": {"eV": 1.97, "percent_on_the_guest": 0}}}}, "HSE06": {"moments_and_shares": "Hirshfeld's and Voronoi's, in our DFT code", "nearest_atoms_of_the_replaced_atom_Å": {"O": [1.97, 1.97, 1.97, 1.98]}, "by_charge": {"+2": {"nearest_atoms_Å": {"O": [1.3, 1.3, 1.3, 2.66]}, "guest_off_its_site_Å": 0.61, "largest_move_of_a_host_atom_Å": 0.62, "the_cell's_moment_μB": 0, "highest_filled_orbital": {"eV": -0.12, "percent_on_the_guest": 0}, "lowest_empty_orbital": {"eV": 3.28, "percent_on_the_guest": 1}}}}, "DD-RSH-CAM": {"moments_and_shares": "Hirshfeld's and Voronoi's, in our DFT code", "nearest_atoms_of_the_replaced_atom_Å": {"O": [1.97, 1.97, 1.97, 1.98]}, "by_charge": {"+2": {"nearest_atoms_Å": {"O": [1.28, 1.28, 1.28, 2.71]}, "guest_off_its_site_Å": 0.64, "largest_move_of_a_host_atom_Å": 0.64, "the_cell's_moment_μB": 0, "highest_filled_orbital": {"eV": -0.03, "percent_on_the_guest": 1}, "lowest_empty_orbital": {"eV": 4.68, "percent_on_the_guest": 1}}}}}, "structure": {"host": {"relaxed_in": "r²SCAN", "relaxed_by": "our DFT code", "cell": {"a": 3.235, "c": 5.212}, "sites": [["Zn", "2b", "1/3", "2/3", 0], ["O", "2b", "1/3", "2/3", 0.3796]], "starting_structure": "a measured one from the Crystallography Open Database"}, "defect_in_r²SCAN": {"supercell_vectors_Å": [[9.706, 0.0, 0.0], [4.853, 8.406, 0.0], [0.0, 0.0, 10.423]], "the_16_nearest_atoms_from_the_guest_by_charge_Å": {"+2": [["O", 1.14, -0.25, -0.59], ["O", -1.14, -0.27, -0.6], ["O", 0.0, 0.3, 1.28], ["O", 0.0, 2.48, -0.79], ["Zn", 1.61, -2.41, -0.12], ["Zn", -1.6, -2.42, -0.11], ["Zn", 1.69, -0.44, 2.43], ["Zn", -1.68, -0.44, 2.44], ["Zn", 1.55, -0.34, -2.83], ["Zn", -1.55, -0.33, -2.85], ["O", 0.01, -3.2, -0.83], ["O", 1.59, -2.27, 1.81], ["O", -1.59, -2.27, 1.81], ["Zn", -3.28, 0.65, -0.12], ["Zn", 3.31, 0.66, -0.12], ["O", 0.0, 0.63, -3.44]]}}}, "notes": {"on all the methods": ["Charges from +2 to 0 were calculated, in a supercell of 72 atoms whose images lie 9.7 Å apart. There, at one mean-value k-point, away from Γ, VASP relaxed 15 defect structures with PBEsol, and then, with r²SCAN, the best at each charge that the defect held. A relaxation stops, often at its first step in the second functional, once it is predicted to gain under 4 meV more in the first or 8 meV in the second (16 after its first step), and that gain is counted. One that runs out of steps may have up to 50 meV left. The size correction (after Kumagai and Oba) uses a static permittivity of 8.8 to 9.7 by axis. Of the structures in PBEsol, 4 began from random distortions, at a charge of +2. Where PBEsol left other forms near the best there, the lowest few were relaxed in r²SCAN too. That stage found no clearly lower state that is counted.", "No run was made at a negative charge, since the search stops where PBEsol shows no level of the defect's own for more electrons, so such a state isn't ruled out.", "Only the nearest neighbours are listed, so longer bonds may be left out.", "Every value leaves out spin–orbit coupling, which in r²SCAN narrows the host's gap by 0.02 eV (2%).", "The host was relaxed with its symmetry kept. On a coarser k-mesh that both codes took, VASP's gap with the supercell's PAW files differs from our DFT code's in HSE06 by −0.058 eV (−2.3%), and in DD-RSH-CAM by −0.083 eV (−2.1%). The conduction-band bottom is set by our DFT code's gap, so depths below it from VASP's cells would change by as much against VASP's own.", "DD-RSH-CAM's share of exact exchange comes from the electronic permittivity in r²SCAN, and wasn't made self-consistent. Fitted to the screening in the random-phase approximation on r²SCAN's bands, its inverse range is 1.40 Å⁻¹.", "The search can still miss a lower structure. In 91 settled defects of a random sample, twelve further random starting structures at each charge that they held lowered the least energy at some Fermi level by over 0.1 eV in 11, in r²SCAN's first supercell. The median of those falls was 0.4 eV (17% of the gap), and the largest 1.9 eV. Counting unstable charges too, 27 of 424 states fell by over 0.1 eV. This record's values include no such further random structures.", "To scale any error here, 0.1 eV is 3.9% of this crystal's gap in HSE06. The tests and other runs of ours that the methods' notes cite mostly used earlier builds of the programs."], "on r²SCAN": ["Aligned by the mean electrostatic potential, HSE06's valence-band top lies 0.92 eV below r²SCAN's, and its conduction-band bottom 0.40 eV above r²SCAN's, whose gap is 1.23 eV with the supercell's settings. Unless it is said below, a deep level stays put while those edges move, so its depth changes by that edge's shift.", "With r²SCAN, VASP also relaxed the states that are stable or nearly so in a larger supercell, of 140 atoms whose images lie 12.4 Å apart, and corrected them likewise. That changed their energies by −0.04 eV at +2. The results include those changes, while the structures are the first cell's. Any other charge takes the change of the nearest one that was repeated. Counting from the valence-band top, the first cell alone gave (+2/+1) shallow, about 0.13 eV from the conduction-band bottom by a hydrogen-like model; (+1/0) shallow, about 0.034 eV from the conduction-band bottom by a hydrogen-like model.", "The level (+2/+1) is shallow: no deeper state of its electron was found by a search that began in PBEsol, and a hydrogen-like model with a calculated band mass of 0.2 free-electron masses binds it by roughly 0.13 eV. The level (+1/0) is shallow: no deeper state of its electron was found by a search that began in PBEsol, and a hydrogen-like model with a calculated band mass of 0.2 free-electron masses binds it by roughly 0.034 eV.", "At a charge of +2, it has 3 O at 1.31 Å, where Zn had 4 O at 1.97 Å (of which 1 O is now 2.60 Å away), and lies 0.6 Å off the site.", "O₂ is taken as no richer than at 1000 K and 1 bar, and all else is at 0 K. With the Fermi level less than 0.56 eV above the valence-band top its energy is below zero, so it would form until it had pushed the Fermi level back.", "HSE06 often makes so wide a gap too narrow, by a few tenths of an eV or, in the widest, by over 2 eV, so levels may lie further from one edge or both than is given, and one just inside the true gap may be missed. The edges' error also passes into the formation energies of charged states, and of those with a shallow or localised carrier.", "The chemical potentials rest on energies at 0 K in r²SCAN, by our DFT code, of the elements, the host and any competing phases, each relaxed within its symmetry and searched for lower magnetic states in small cells. Those phases were picked from lists of known and predicted crystals by earlier calculations and learned potentials' estimates, so one may have been missed. Unmeasured cells that seem to be only the host with a little of the guest weren't counted."], "on HSE06": ["Our DFT code then relaxed the perfect cell and two of the defect's structures in HSE06, on the same lattice. The perfect cell's atoms moved by up to 0.01 Å, which gained 0.00 eV, and the defect's structures were given the same moves beforehand. The valence-band top and the gap of 2.54 eV are HSE06's by our DFT code for the crystal's own cell, whose atoms were relaxed likewise, but on a k-mesh and with its symmetry kept. That hardly changed the gap.", "At each structure's end our DFT code searched for a lower electronic state, with the net spin free. The atoms were held in that search, so it can miss a state that is lower only once they have moved. For the states that count it found none more than 0.03 eV lower.", "With r²SCAN, VASP also relaxed the states that are stable or nearly so in a larger supercell, of 140 atoms whose images lie 12.4 Å apart, and corrected them likewise. That changed their energies by −0.04 eV at +2. HSE06 wasn't run in that cell, and its energies at those charges are given the same changes. Any other charge takes the change of the nearest one that was repeated.", "As the Fermi level rises through the gap, the defect's charge goes from +2 to +1, then 0. (+2/+1) is shallow: no deeper state of its electron was found, and a hydrogen-like model with a calculated band mass of 0.2 free-electron masses binds it by roughly 0.13 eV. (+1/0) is shallow: no deeper state of its electron was found, and a hydrogen-like model with a calculated band mass of 0.2 free-electron masses binds it by roughly 0.034 eV. No negative state was found to be stable in the gap.", "Counting from the valence-band top, the study from r²SCAN's energies, in the same gap, has (+2/+1) shallow, about 0.13 eV from the conduction-band bottom by a hydrogen-like model; (+1/0) shallow, about 0.034 eV from the conduction-band bottom by a hydrogen-like model.", "At a charge of +2, it has 3 O at 1.30 Å, where Zn had 4 O at 1.97 Å (of which 1 O is now 2.66 Å away), and lies 0.6 Å off the site.", "In HSE06 some of the charge is in a band at a charge of +1, so that state is left out.", "The defect's own relaxation in HSE06 gained 0.05 eV at +2.", "These further numbers aren't settled. A state at a charge of +1 isn't counted, since some of the charge is in a band. If it is counted, then by HSE06's own states, at +2 and +1, (+2/+1) lies 0.19 eV inside the conduction band. The energy of so spread an electron depends on the cell. At its one k-point, the perfect crystal's lowest empty level lies 0.87 eV above the conduction-band bottom, and the electron gains up to 0.15 eV by exchange with itself.", "A shallow level's depth isn't the hybrid's own, since the model takes the mass and permittivity that the study in r²SCAN used. HSE06 often makes so wide a gap too narrow, by a few tenths of an eV or, in the widest, by over 2 eV, so levels may lie further from one edge or both than is given, and one just inside the true gap may be missed."], "on DD-RSH-CAM": ["Our DFT code then relaxed the perfect cell and two of the defect's structures in DD-RSH-CAM, on the same lattice. The perfect cell's atoms moved by up to 0.01 Å, which gained 0.01 eV, and the defect's structures were given the same moves beforehand. The valence-band top and the gap of 3.94 eV are DD-RSH-CAM's by our DFT code for the crystal's own cell, whose atoms were relaxed likewise, but on a k-mesh and with its symmetry kept. That hardly changed the gap. DD-RSH-CAM's share of exact exchange falls from 100% at short range to 23% at long range, which is the inverse of the crystal's electronic permittivity, and is half way between at 0.3 Å.", "At each structure's end our DFT code searched for a lower electronic state, with the net spin free. The atoms were held in that search, so it can miss a state that is lower only once they have moved. For the states that count it found none more than 0.03 eV lower.", "With r²SCAN, VASP also relaxed the states that are stable or nearly so in a larger supercell, of 140 atoms whose images lie 12.4 Å apart, and corrected them likewise. That changed their energies by −0.04 eV at +2. DD-RSH-CAM wasn't run in that cell, and its energies at those charges are given the same changes. Any other charge takes the change of the nearest one that was repeated.", "As the Fermi level rises through the gap, the defect's charge goes from +2 to +1, then 0. (+2/+1) is shallow: no deeper state of its electron was found, and a hydrogen-like model with a calculated band mass of 0.2 free-electron masses binds it by roughly 0.13 eV. (+1/0) is shallow: no deeper state of its electron was found, and a hydrogen-like model with a calculated band mass of 0.2 free-electron masses binds it by roughly 0.034 eV. No negative state was found to be stable in the gap.", "Counting from the valence-band top, the study from r²SCAN's energies, in HSE06's gap of 2.5 eV, has (+2/+1) shallow, about 0.13 eV from the conduction-band bottom by a hydrogen-like model; (+1/0) shallow, about 0.034 eV from the conduction-band bottom by a hydrogen-like model.", "At a charge of +2, it has 3 O at 1.28 Å, where Zn had 4 O at 1.97 Å (of which 1 O is now 2.71 Å away), and lies 0.6 Å off the site.", "In DD-RSH-CAM some of the charge is in a band at a charge of +1, so that state is left out.", "The defect's own relaxation in DD-RSH-CAM gained 0.14 eV at +2.", "These further numbers aren't settled. A state at a charge of +1 isn't counted, since some of the charge is in a band. If it is counted, then by DD-RSH-CAM's own states, at +2 and +1, (+2/+1) lies 0.02 eV inside the conduction band. The energy of so spread an electron depends on the cell. At its one k-point, the perfect crystal's lowest empty level lies 0.88 eV above the conduction-band bottom, and the electron gains up to 0.43 eV by exchange with itself.", "A shallow level's depth isn't the hybrid's own, since the model takes the mass and permittivity that the study in r²SCAN used. In our tests on oxides of Zn, Cd or main-group metals, DD-RSH-CAM's gap was usually wider than the measured one, in nine of them by 0.7 eV on average. So this gap may be too wide, and levels may lie nearer one edge or both than is given."]}, "run_times": ["HSE06 single point, with a search for lower states, in our DFT code (72 atoms): 211 s on 8 vCPUs (AMD EPYC).", "HSE06 relaxation, with a search for lower states, in our DFT code (72 atoms): 136 s on 8 vCPUs (AMD EPYC).", "HSE06 band edges of the host in our DFT code (4 atoms): 7 s on 16 vCPUs (AMD EPYC).", "HSE06 relaxation of the host's own cell in our DFT code (4 atoms): 24 s on 8 vCPUs (Intel Xeon).", "HSE06 band edges of the host in our DFT code (4 atoms): 31 s on 8 vCPUs (Intel Xeon).", "HSE06 relaxation, with a search for lower states, in our DFT code (72 atoms): 19 s on one H100.", "HSE06 relaxation, with a search for lower states, in our DFT code (72 atoms): 23 s on one H200.", "DD-RSH-CAM single point, with a search for lower states, in our DFT code (72 atoms): 329 s on 8 vCPUs (AMD EPYC).", "DD-RSH-CAM relaxation, with a search for lower states, in our DFT code (72 atoms): 205 s on 8 vCPUs (AMD EPYC).", "DD-RSH-CAM band edges of the host in our DFT code (4 atoms): 9 s on 16 vCPUs (AMD EPYC).", "DD-RSH-CAM relaxation of the host's own cell in our DFT code (4 atoms): 46 s on 8 vCPUs (Intel Xeon).", "DD-RSH-CAM band edges of the host in our DFT code (4 atoms): 44 s on 8 vCPUs (Intel Xeon).", "DD-RSH-CAM relaxation, with a search for lower states, in our DFT code, 2 runs (72 atoms): 24 to 28 s each on one H200.", "HSE06 single point of a reference in our DFT code, 2 runs (2 to 4 atoms): 24 to 28 s each on 8 vCPUs (AMD EPYC).", "r²SCAN single point, with a search for lower states, in our DFT code, 2 runs (72 atoms): 29 to 50 s each on 8 vCPUs (AMD EPYC).", "r²SCAN single point of a reference in our DFT code, 2 runs (2 to 4 atoms): 4 to 6 s each on 8 vCPUs (AMD EPYC)."]}